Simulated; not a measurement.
{"formula": "Sr2CaZnN", "space_group": "P4/mmm", "property": "relaxed structure and formation energy", "method": {"name": "r²SCAN+rVV10", "program": "dft"}, "notes": ["A learned potential took the relaxation's first steps, and DFT finished it. No distortion of lower symmetry was looked for, except any that an order of spins or orbitals brings, so the crystal may be unstable against one.", "The hull is built from a list of measured and predicted phases of these elements, in the same method. Most of those were relaxed by a learned potential and then loosely by DFT, which in a few left the potential's cell as it was.", "The states at the Fermi level are averaged over about 0.1 eV.", "Our list of phases has no other structure of this formula, so none was compared."], "caution": "Some of these results are doubtful; see the notes after them.", "values": {"formation_energy_eV_per_atom": -0.491, "energy_above_hull_meV_per_atom": 79, "cohesive_energy_eV_per_atom": 3.01, "band_gap_eV": 0.0, "states_at_fermi_level_per_eV_per_atom": 0.36, "unenhanced_sommerfeld_coefficient_mJ_per_K2_per_mol_of_atoms": 0.85, "density_g_per_cm3": 3.7, "volume_Å3_per_atom": 26.48, "magnetic_order": "antiferromagnetic", "kind_of_order_is_decided_in_this_method": true, "net_moment_μB_per_formula_unit": 0.0, "dimensions_of_bonding": 3, "is_polar": false, "nearest_neighbours_Å": {"Ca–N": 2.41, "Sr–N": 2.62, "Sr–Zn": 3.56}, "neighbours": {"Sr": "2 N at 2.62 Å (180° apart), 4 Ca at 3.56 Å and 4 Zn at 3.56 Å", "Ca": "2 N at 2.41 Å (180° apart), 8 Sr at 3.56 Å and 4 Zn at 3.71 Å", "Zn": "8 Sr at 3.56 Å and 4 Ca at 3.71 Å [cuboctahedron]", "N": "2 Ca at 2.41 Å and 4 Sr at 2.62 Å [NCa₂Sr₄ octahedron]"}, "shortest_distances_of_other_pairs_Å": {"Sr–Sr": 3.71}, "lowest_mixture_of_other_formulas": [{"formula": "SrZn", "space_group": "Pnma", "share_of_atoms": 0.4, "formation_energy_eV_per_atom": -0.184, "structure_is_from": "the Materials Project"}, {"formula": "Ca2N", "space_group": "R-3m", "share_of_atoms": 0.3, "formation_energy_eV_per_atom": -0.931, "structure_is_from": "the Materials Project"}, {"formula": "Sr2N", "space_group": "R-3m", "share_of_atoms": 0.3, "formation_energy_eV_per_atom": -0.724, "structure_is_from": "the Materials Project"}], "energy_above_that_mixture_meV_per_atom": 79}, "structure": {"cell": {"a": 5.242, "c": 4.817}, "sites": [["Sr", "2e", 0, 0.5, 0.5], ["Ca", "1a", 0, 0, 0], ["Zn", "1c", 0.5, 0.5, 0], ["N", "1b", 0, 0, 0.5]], "relaxed_in": "r²SCAN+rVV10", "before_relaxation": {"source": "a calculated one from the Alexandria database", "space_group": "P4/mmm", "cell": {"a": 5.308, "c": 4.859}, "sites": [["Sr", "2e", 0, 0.5, 0.5], ["Ca", "1a", 0, 0, 0], ["Zn", "1c", 0.5, 0.5, 0], ["N", "1b", 0, 0, 0.5]]}}, "notes_on_the_results": {"notes": ["The formation energy is relative to fcc Sr (ferromagnetic in r²SCAN+rVV10, unlike the real metal; the moments lower that metal by about 8 meV per Sr atom), fcc Ca, hcp Zn and N₂ molecules.", "Only some starts reach its moments, and DFT often gives such a metal moments that the real one lacks, so this one's may not be real."], "on_the_method": {"known_error": "On compounds with a large volume per atom in our tests, it missed measured formation enthalpies by 0.06 eV per atom and volumes by 1.7% on average. Its competing phases and elements may have used any of our builds. Put on one zero, their energies agreed within 0.13 meV per atom in nine of ten, but about one magnetic run in fifty ended in another state."}}, "run_times": {"relaxation_and_ground_state": ["The learned potential PET-MAD, first guess at the structure, which DFT may not use (5 atoms): 11 s on 4 vCPUs (AMD EPYC).", "r²SCAN+rVV10 single point, 10 runs: from 6 s (5 atoms, 72 k-points, spin-polarised) to 25 s (10 atoms, 128 k-points, spin-polarised, light settings) on 4 vCPUs, summing to 2.2 min.", "r²SCAN+rVV10 single point, 4 runs (10 atoms, spin-polarised): from 12 s to 16 s (both of those: 128 k-points, light settings) on 16 vCPUs (Intel Xeon), summing to 57 s.", "r²SCAN+rVV10 relaxation, 5 runs (spin-polarised, 4 steps): from 9 s (5 atoms, 288 k-points) to 34 s (10 atoms, 144 k-points) on 16 vCPUs (Intel Xeon), summing to 89 s.", "r²SCAN+rVV10 single point with band energies (10 atoms, 384 k-points, bands at 108 k-points, spin-polarised): 31 s on 16 vCPUs (Intel Xeon).", "Together these used 57 vCPU-minutes."]}}